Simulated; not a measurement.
{"formula": "Rb2BaSrBr6", "space_group": "P2_1/c", "property": "effective masses", "method": {"name": "r²SCAN+rVV10 without spin–orbit coupling or phonons, as the bare bands' conductivity masses, averaged over each edge's carriers at 300 K", "program": "The DFT code and BoltzTraP2 26.3.1", "known_error": "We have no test on bands as narrow as its holes', whose masses depend strongly on the functional, and whose real carriers often hop as small polarons, while in our tests the electrons' masses of 12 semiconductors were 8% off HSE06's."}, "notes": ["A carrier's mass is the harmonic mean over directions.", "The distance to the next band is the least at one k-point, among the states within 0.1 eV of the edge.", "The remaining notes are on the crystal's structure and ground state.", "The gap of a halide in r²SCAN+rVV10 is typically 25 to 35% too narrow, by our tests."], "structure": {"cell": {"a": 7.895, "b": 8.618, "c": 13.97, "beta": 124.15}, "sites": [["Rb", "4e", 0.2848, 0.0871, 0.7509], ["Ba", "2a", 0, 0, 0], ["Sr", "2d", 0.5, 0, 0.5], ["Br", "4e", 0.1271, 0.0471, 0.2576], ["Br", "4e", 0.2517, 0.6851, 0.0635], ["Br", "4e", 0.3921, 0.1984, 0.0661]], "relaxed_in": "r²SCAN+rVV10", "starting_structure": "a calculated one from the Alexandria database"}, "values": {"electron_mass_mₑ": 0.38, "electron_masses_by_direction_mₑ": {"along b": 0.36, "at 12° from a": 0.38, "at 12° from the normal to the ab plane": 0.39}, "electron_density_of_states_mass_mₑ": 0.37, "effective_density_of_conduction_states_at_300_K_per_cm3": 5.6e+18, "conduction_bottom_at": "Γ", "distance_to_the_next_conduction_band_eV": 0.66, "hole_mass_mₑ": 5.6, "hole_masses_by_direction_mₑ": {"at 2° from the normal to the ab plane": 2.6, "at 2° from a": 13, "along b": 14}, "hole_density_of_states_mass_mₑ": 6.3, "effective_density_of_valence_states_at_300_K_per_cm3": 4e+20, "valence_top_at": "Γ", "distance_to_the_next_valence_band_eV": 0.0}, "ground_state": {"method": "r²SCAN+rVV10", "program": "dft", "energy_above_hull_meV_per_atom": 50, "magnetic_order": "none"}, "run_times": {"this_property": ["r²SCAN+rVV10 single point with band energies, 6 runs (20 atoms, 12 k-points): from 13 s (bands at 25 k-points) to 72 s (bands at 320 k-points) on 16 vCPUs, summing to 4.2 min.", "BoltzTraP2, band interpolation and Boltzmann transport (20 atoms, 18 bands, 490 irreducible k-points): 16 s on 4 vCPUs (AMD EPYC).", "Together these used 68 vCPU-minutes."]}}